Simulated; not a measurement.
{"formula": "LiLa2Pt4Si3", "space_group": "P-4m2", "property": "orbital make-up of the electronic states", "method": {"name": "r²SCAN, with Löwdin's projections of the states", "program": "our DFT code", "known_error": "In our tests on 61 crystals, our DFT code and VASP agreed within 0.05 eV on a centre and 1 point on a share nine times in ten, but another choice of orbitals often changes a share by 10 to 60% of itself, and typically moves a centre by 0.1 eV, or by 0.3 for an early metal's d and 0.7 for a metal's p."}, "notes": ["Our DFT code projects the states on free atoms' orbitals, made orthogonal by Löwdin's method, and our own script averages over energy, so counts and shares are approximate.", "A shell's centre is the mean energy of the middle 80% of its filled states, over all its element's atoms, and its marks are the means around their 10% and 90% points. Its count includes its share of the bonds, so a formally empty shell has one too.", "Energies are from the Fermi level, and states are counted down to −12 eV, or −17 for La 5d and Si 3p. A shell may have gaps between its marks, so its centre is a mean and needn't be a level. Weight in a distant band can pull a mark far out, and the centre too.", "Densities of states are of both spins, and are converged to about 5%, except beside narrow peaks and in dips. Those at the Fermi level are averaged over about 0.1 eV, so beside a steep edge they take in its tail.", "The rest of the states lies in shells that aren't named, such as most elements' outer s, or in no orbital, as between the atoms. Most metals' empty p shells aren't projected on, so their neighbours' counts and shares take in part of that weight.", "The d shell of La is wide enough to take in part of the neighbours' states, so its weight in the filled states and at the Fermi level can be too high.", "The f shell of La is empty in the free atom, so its count is mixed in from other states, and its weight in the filled states and at the Fermi level depends much on the projection.", "These states are calculated without spin–orbit coupling, which would split Pt 5d."], "values": {"filled_shells": {"La 5d": {"electrons_per_atom": 2.2, "centre_eV": -2.86, "lower_mark_eV": -7.6, "upper_mark_eV": -0.3}, "La 4f": {"electrons_per_atom": 0.2, "centre_eV": -2.31, "lower_mark_eV": -5.3, "upper_mark_eV": -0.3}, "Pt 5d": {"electrons_per_atom": 9.0, "centre_eV": -3.91, "lower_mark_eV": -5.7, "upper_mark_eV": -2.2}, "Si 3p": {"electrons_per_atom": 2.9, "centre_eV": -3.71, "lower_mark_eV": -6.2, "upper_mark_eV": -0.5}}, "states_at_the_fermi_level_per_eV_per_atom": 0.43, "mean_states_per_eV_per_atom_in_ranges_from_the_fermi_level": {"−1.5 to 0 eV": 0.48, "−0.3 to 0 eV": 0.49, "0 to 0.3 eV": 0.39, "0 to 1.5 eV": 0.44}, "shares_at_the_fermi_level_percent": {"La 5d": 28, "Pt 5d": 27, "Si 3p": 25, "La 4f": 3, "the rest": 16}, "states_at_the_fermi_level_per_eV_per_atom_of_its_element": {"La 5d": 0.61, "La 4f": 0.072, "Pt 5d": 0.3, "Si 3p": 0.37}}, "structure": {"cell": {"a": 4.276, "c": 9.966}, "sites": [["Li", "1a", 0, 0, 0], ["La", "2g", 0, 0.5, 0.2436], ["Pt", "1c", 0.5, 0.5, 0.5], ["Pt", "1d", 0, 0, 0.5], ["Pt", "2g", 0, 0.5, 0.8711], ["Si", "1b", 0.5, 0.5, 0], ["Si", "2g", 0, 0.5, 0.6288]], "relaxed_in": "r²SCAN", "starting_structure": "a calculated one from the Alexandria database"}, "ground_state": {"method": "r²SCAN", "program": "our DFT code", "energy_above_hull_meV_per_atom": 0, "magnetic_order": "none"}, "notes_on_the_results": {"notes": ["Within 1.5 eV of the Fermi level the density of states, per eV and atom and averaged over about 0.1 eV, is highest (0.88) at −0.45 eV. It stays above half of that from −0.83 to −0.03 eV. Within 1.5 eV of the Fermi level it is lowest (0.29) at the lower end of that range."]}, "run_times": {"this_property": ["Our DFT code, r²SCAN single point with density of states (10 atoms, 256 k-points, 1,575-point k-mesh for the density of states): 47 s on 16 vCPUs (Intel Xeon)."]}}